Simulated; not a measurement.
{"formula": "La3AgSnSe7", "space_group": "P6_3", "property": "Bader charges", "method": {"name": "r²SCAN+rVV10, with Bader's analysis of the density", "program": "our DFT code", "known_error": "In our tests on over 100 crystals, our DFT code's and VASP's mean charges of an element differed by 0.01 e in the median, and by about 0.3 e at most, in perchlorates, where our DFT code's match a calculation with all the electrons."}, "notes": ["Sites are numbered by element in the order of the structure's list, and are given only where an element's atoms differ by 0.05 e or more.", "A Bader charge is not an oxidation state: in a salt it's usually smaller, and in an alloy it also counts how the atoms share the space.", "Our own script averages the atoms' charges, and gives any maximum of the density on a bond between two like atoms of a non-metal or metalloid to those atoms.", "The values leave out spin–orbit coupling.", "The remaining notes are on the crystal's structure and ground state.", "r²SCAN+rVV10 puts Cu's and Ag's filled d levels too high, so such a compound's gap is typically 0.6 to 1.1 eV too narrow, and can close."], "structure": {"cell": {"a": 10.839, "c": 6.26}, "sites": [["Ag", "2a", 0, 0, 0], ["La", "6c", 0.1347, 0.3576, 0.4409], ["Sn", "2b", "1/3", "2/3", 0.8586], ["Se", "2b", "1/3", "2/3", 0.2558], ["Se", "6c", 0.0886, 0.5734, 0.6914], ["Se", "6c", 0.1037, 0.2691, 0.9628]], "relaxed_in": "r²SCAN+rVV10", "starting_structure": "a calculated one from the Materials Project"}, "values": {"mean_charges_e": {"Ag": 0.14, "La": 1.87, "Sn": 1.27, "Se": -1.0}, "charges_of_unlike_sites_e": {"Se1": -0.97, "Se2": -0.94, "Se3": -1.07}, "mean_basin_volumes_Å3": {"Ag": 19.9, "La": 21.8, "Sn": 18.8, "Se": 30.6}}, "ground_state": {"method": "r²SCAN+rVV10", "program": "our DFT code", "energy_above_hull_meV_per_atom": 0, "magnetic_order": "none"}, "run_times": {"this_property": ["Our DFT code, r²SCAN+rVV10 single point with Bader charges (24 atoms, 96 k-points): 35 s on 16 vCPUs (AMD EPYC)."]}}